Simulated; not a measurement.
{"formula": "CaSc5", "space_group": "Cm", "property": "magnetic moments under pressure", "method": {"name": "r²SCAN, from cells of slightly less and more volume with the shape and atoms relaxed, at 0 K", "program": "dft", "known_error": "In our tests of r²SCAN on three strongly magnetic metals, the net moment's fall with pressure was within 12% of the measured one in two of them, but three times too small in YFe₂, and in 29 crystals whose d ln m/d ln V was 1 or more, another meta-GGA found no magnetic order in half, and typically differed by a factor of two in the rest."}, "notes": ["The remaining notes are on the crystal's structure and ground state.", "r²SCAN can give a metal moments that are too large, or that the real one lacks, and can choose the wrong order."], "structure": {"cell": {"a": 12.469, "b": 3.362, "c": 8.004, "beta": 105.39}, "sites": [["Ca", "2a", 0, 0, 0], ["Sc", "2a", 0.0571, 0, 0.601], ["Sc", "2a", 0.3255, 0, 0.6572], ["Sc", "2a", 0.3783, 0, 0.2891], ["Sc", "2a", 0.6689, 0, 0.3449], ["Sc", "2a", 0.7274, 0, 0.9351]], "relaxed_in": "r²SCAN", "starting_structure": "a guess, made by putting other elements into a known structure and scaling its cell"}, "values": {"log_moment_slope_with_log_volume": 0.02, "hydrostatic_bulk_modulus_GPa": 46.0}, "ground_state": {"method": "r²SCAN", "program": "dft", "energy_above_hull_meV_per_atom": 104, "magnetic_order": "antiferromagnetic"}, "notes_on_the_results": {"notes": ["With 2% less and more volume (steps of 0.02 in ln V), and the shape and atoms relaxed, in the same magnetic order, the pressure changes by +0.95 and −0.89 GPa, which is a bulk modulus of 46.0 GPa. Each 1% of volume changes a by 0.36%, b by 0.32% and c by 0.34%, and the angles too.", "The integral of the spin density's size, which is 0.57 μB per atom, changes by −0.03% when squeezed and by +0.05% when stretched, so d ln m/d ln V is 0.02."]}, "run_times": {"this_property": ["r²SCAN relaxation in a fixed cell, 9 runs (12 atoms, 300 k-points, spin-polarised): from 50 s (1 step) to 1.9 min (4 steps) on 16 vCPUs (AMD EPYC), summing to 13 min."]}}